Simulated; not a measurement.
{"formula": "ZnSiF6", "space_group": "R-3", "property": "dielectric response", "method": {"name": "r²SCAN perturbation theory, at 0 K", "program": "dft", "known_error": "In our tests against measurements, in r²SCAN, electronic permittivities of main-group and closed-shell compounds were typically 4% too high (65 crystals), and static ones under 20 were 4% off (85, mostly measured at room temperature)."}, "notes": ["The indices and the reflectance, at normal incidence, hold well below the gap and above the vibrations, and the polarisability is by Clausius and Mossotti's relation. A single permittivity is a mean over directions, and the single index and the reflectance follow from the mean electronic permittivity. The principal indices are listed lowest first, and the birefringence is their spread.", "Tensors have x along a and y in the plane of a and b, and a Born tensor is that of the atom at its site's listed position, with a row for each direction of the field.", "The listed frequencies are harmonic, at Γ and transverse, with each degenerate set given once. Stability away from Γ wasn't calculated.", "The remaining notes are on the crystal's structure and ground state.", "The gap of a halide in r²SCAN is typically 25 to 35% too narrow, by our tests."], "values": {"static_permittivity": 5.61, "electronic_permittivity": 2.09, "ionic_permittivity": 3.51, "refractive_index": 1.45, "principal_refractive_indices": [1.445, 1.445, 1.451], "birefringence": 0.006, "reflectance_below_the_gap": 0.033, "electronic_polarisability_Å3_per_formula_unit": 5.63, "static_permittivity_tensor": [[5.4, 0, 0], [0, 5.4, 0], [0, 0, 6.01]], "electronic_permittivity_tensor": [[2.09, 0, 0], [0, 2.09, 0], [0, 0, 2.1]], "born_charges_e": [{"site": "Zn", "mean": 2.35, "tensor": [[2.32, -0.12, 0], [0.12, 2.32, 0], [0, 0, 2.39]]}, {"site": "Si", "mean": 3.73, "tensor": [[3.69, 0.32, 0], [-0.32, 3.69, 0], [0, 0, 3.8]]}, {"site": "F", "mean": -1.01, "tensor": [[-1.08, -0.3, 0.38], [-0.24, -0.93, 0.28], [0.37, 0.29, -1.03]]}], "infrared_active_frequencies_cm-1": [185, 193, 266, 315, 479, 497, 701, 707], "permittivity_that_each_adds": [0.87, 1.39, 0.16, 0.13, 0.02, 0.15, 0.52, 0.28], "other_optical_frequencies_cm-1": [131, 202, 394, 407, 468, 708], "highest_polar_longitudinal_frequency_cm-1": 850}, "structure": {"cell": {"a": 4.873, "c": 12.89}, "sites": [["Zn", "3a", 0, 0, 0], ["Si", "3b", 0, 0, 0.5], ["F", "18f", 0.0342, 0.4015, 0.2424]], "relaxed_in": "r²SCAN", "starting_structure": "a calculated one, made by putting other elements into a structure from the Materials Project or the Crystallography Open Database and relaxing it with the learned potential PET-OMat"}, "ground_state": {"method": "r²SCAN", "program": "dft", "energy_above_hull_meV_per_atom": 0, "magnetic_order": "none"}, "notes_on_the_results": {"notes": ["Of the 3.51 that the ions add to the mean permittivity, 1.39 comes from the vibration at 193 cm⁻¹ (kinetic energy 57% Zn and 41% F), 0.87 from that at 185 cm⁻¹ (56% Zn and 43% F) and 0.52 from that at 701 cm⁻¹ (51% Si and 49% F). The polar vibrations' mean frequency, weighted by what each adds and taken over inverse squares, is 226 cm⁻¹.", "The lowest optical vibration's kinetic energy is 100% F, and the highest one's 100% F.", "The structure's symmetry forbids piezoelectricity."]}, "run_times": {"this_property": ["r²SCAN DFPT Γ-point phonons, permittivity and Born charges with their ground state (8 atoms, 100 k-points, further k-points of its own for the field's response): 12 s on 16 vCPUs (AMD EPYC)."]}}